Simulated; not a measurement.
{"material": "CaSn₀.₂₅Ti₀.₇₅O₃/KNbO₃ on GdScO₃(001)", "family": "junctions of perovskite oxides", "design": {"substrate": "GdScO3", "face": "001", "first": "CaSn0.25Ti0.75O3", "second": "KNbO3"}, "junction": "CaSn₀.₂₅Ti₀.₇₅O₃/KNbO₃ on GdScO₃(001)", "structure": "perovskite", "substrate": "GdScO₃", "face": "(001)", "method": {"program": "dft", "version": "0.2.0 for most permittivities and relaxations of superlattices", "settings": "PAW at 520 eV. Each layer is relaxed in r²SCAN as a strained bulk crystal. Its band edges are those of a dielectric-dependent hybrid, which is PBE0 with its share of exact exchange set once to the inverse of the layer's electronic permittivity in r²SCAN. r²SCAN adds the shifts from a finer k-mesh and from spin–orbit coupling. The potentials at the atoms of an r²SCAN superlattice line up the two layers, whose middles are held while the interfaces relax, and the barriers are the mean of its two interfaces'."}, "check_against_measurements": {"summary": "The barrier for holes was compared with five measured junctions (Schafranek et al., 2011; Treske et al., 2015; Baniecki et al., 2017; Kim et al., 2019; Hoffmann et al., 2026), which are too few for a verdict. Two of the five are photoemission values that their authors think 0.3 and 0.4 eV too small, and two more junctions were left out since laboratories disagree. Its mean error was 0.58 eV in a value, more than the measured values' mean size of 0.34 eV, and 0.43 eV in a change between two junctions, which beats predicting no change (0.73 eV) only through one of the five. Two barriers calculated as 1.1 eV were measured as 0.16 and 0.30 eV, and one calculated as −0.54 eV as 0.15 eV. HSE06, which hadn't been chosen beforehand, did better on the same five, with 0.37 eV in a value and 0.16 eV in a change. The barrier for electrons did worse than predicting no change, with a mean error of 1.2 eV on six junctions, whose values were derived from valence offsets and gaps, or from tunnelling fits that their authors call underestimates (Kim et al., 2017 and 2019; Cho et al., 2021). Alloys and the gaps are unchecked.", "properties": {"barrier for holes": {"bar": "missed, with too few cases, an error in a change of 0.43 eV, against a bar of 0.35 and 0.73 for predicting no change, and an error in a value of 0.58 eV, against a bar of 0.17", "least_change_taken_as_resolved": "0.75 eV"}}, "failed": {"barrier for electrons": "an error in a change of 0.83 eV, against a bar of 0.13 and 0.27 for predicting no change"}}, "warnings": "An alloy is one small ordered cell, the interfaces are undoped, and the atoms don't vibrate. Whether a layer could be grown, or would relax its strain, separate or take another structure, is untested. Each bulk layer keeps a centre of inversion, so a ferroelectric is calculated unpolarised. The superlattice's free planes can polarise. In five junctions with a titanate, barring their moves in the plane changed the r²SCAN line-up by up to 0.05 eV. Relaxed in the DFT code's r²SCAN, eleven alloys' lattice constants lay from 0.1% below to 0.8% above the interpolated ones, so an alloy's strains can be out by that much. Two B cations in equal amounts are in rock-salt order, whose gap may be far from a random alloy's. The layers share an AO plane at one interface and a BO₂ plane at the other, and the barriers are the mean of the two. Those planes leave no charge even where the cations' valences differ, so any electron gas is left out.", "definitions": "The barrier for electrons is the second layer's conduction edge less the first's, and that for holes is the first's valence edge less the second's. Of the four methods, the last is the result, and the only one that the check against measurements speaks of. The substrate only sets the lattice in the plane. Strain is positive under tension, against a lattice that in an alloy is interpolated linearly between calculated ones.", "barriers_from_the_first_layer_into_the_second_eV": {"r²SCAN": {"electrons": -0.671, "holes": -0.107}, "HSE06": {"electrons": -0.928, "holes": -0.109}, "dielectric-dependent hybrid": {"electrons": -0.925, "holes": -0.212}, "that hybrid with spin–orbit coupling": {"electrons": -0.963, "holes": -0.215}}, "calculated_alignment": "straddling (type I)", "layers": [{"material": "CaSn₀.₂₅Ti₀.₇₅O₃", "is_an_ordered_model_of_an_alloy": true, "strains_along_the_cell_vectors_in_the_plane_percent": [2.79, 2.79], "principal_strains_in_the_plane_percent": [2.79, 2.79], "strain_along_the_growth_percent": -1.66, "mean_bonds_A": {"Sn–O": 2.063, "Ti–O": 1.987}, "mean_B_O_B_angles_degrees": {"in the plane": 154.6, "across the plane": 150.6}, "electronic_permittivity_r2scan": 5.12, "share_of_exact_exchange": 0.195, "orbitals_of_the_edges_r2scan": {"valence": {"O 2p": 0.994}, "conduction": {"O 2p": 0.016, "Ti 3d": 0.982}}, "gap_eV": {"r²SCAN": 2.749, "HSE06": 3.893, "dielectric-dependent hybrid": 4.113, "that hybrid with spin–orbit coupling": 4.109}, "structure_before_relaxing_A": {"symbols": ["O", "O", "O", "O", "O", "O", "O", "O", "O", "O", "O", "O", "Sn", "Ti", "Ti", "Ti", "Ca", "Ca", "Ca", "Ca"], "cell": [[5.601, 0.0, 0.0], [0.0, 5.601, 0.0], [0.0, 0.0, 7.579835]], "positions": [[1.260225, 1.540275, -0.189497], [4.060725, 1.260225, 0.189497], [1.540275, 4.340775, -0.189497], [4.340775, 4.060725, 0.189497], [0.280048, 0.0, 1.894959], [2.520452, 2.8005, 1.894959], [1.260225, 1.540275, 3.979415], [4.060725, 1.260225, 3.60042], [1.540275, 4.340775, 3.979415], [4.340775, 4.060725, 3.60042], [-0.280048, 0.0, 5.684876], [3.080548, 2.8005, 5.684876], [0.0, 0.0, 0.0], [2.8005, 2.8005, 0.0], [0.0, 0.0, 3.789917], [2.8005, 2.8005, 3.789917], [2.8005, 0.0, 1.894959], [0.0, 2.8005, 1.894959], [2.8005, 0.0, 5.684876], [0.0, 2.8005, 5.684876]]}, "structure_after_relaxing_A": {"symbols": ["O", "O", "O", "O", "O", "O", "O", "O", "O", "O", "O", "O", "Sn", "Ti", "Ti", "Ti", "Ca", "Ca", "Ca", "Ca"], "cell": [[5.601, 0.0, 0.0], [0.0, 5.601, 0.0], [0.000186, 0.021069, 7.578106]], "positions": [[1.199998, 1.689251, 7.225449], [3.924779, 1.195956, 0.34602], [1.676407, 4.426112, 7.232086], [4.401187, 3.932817, 0.352657], [0.502403, 0.1514, 1.947734], [2.343791, 2.924426, 1.905585], [1.2238, 1.590835, 4.11796], [4.027061, 1.232776, 3.474947], [1.574125, 4.389293, 4.103158], [4.377386, 4.031234, 3.460146], [5.098783, -0.130331, 5.630371], [3.257395, 2.697642, 5.672521], [-0.0, -0.0, 0.0], [2.8005, 2.8005, 0.0], [9.3e-05, 0.010534, 3.789053], [2.800593, 2.811034, 3.789053], [2.850073, -0.238477, 1.935334], [-0.044144, 2.586043, 1.940614], [2.751113, 0.259545, 5.642772], [0.04433, 3.036026, 5.637492]]}}, {"material": "KNbO₃", "is_an_ordered_model_of_an_alloy": false, "strains_along_the_cell_vectors_in_the_plane_percent": [-0.9, -0.9], "principal_strains_in_the_plane_percent": [-0.9, -0.9], "strain_along_the_growth_percent": 0.35, "mean_bonds_A": {"Nb–O": 1.988}, "mean_B_O_B_angles_degrees": {"in the plane": 179.9, "across the plane": 179.9}, "electronic_permittivity_r2scan": 5.69, "share_of_exact_exchange": 0.176, "orbitals_of_the_edges_r2scan": {"valence": {"O 2p": 1.0}, "conduction": {"Nb 4d": 1.0}}, "gap_eV": {"r²SCAN": 1.971, "HSE06": 2.857, "dielectric-dependent hybrid": 2.977, "that hybrid with spin–orbit coupling": 2.932}, "structure_before_relaxing_A": {"symbols": ["O", "O", "O", "O", "O", "O", "O", "O", "O", "O", "O", "O", "Nb", "Nb", "Nb", "Nb", "K", "K", "K", "K"], "cell": [[5.601, 0.0, 0.0], [0.0, 5.601, 0.0], [0.0, 0.0, 8.035584]], "positions": [[1.260225, 1.540275, -0.200918], [4.060725, 1.260225, 0.200918], [1.540275, 4.340775, -0.200918], [4.340775, 4.060725, 0.200918], [0.28001, 0.0, 2.008896], [2.52049, 2.8005, 2.008896], [1.260225, 1.540275, 4.21871], [4.060725, 1.260225, 3.816874], [1.540275, 4.340775, 4.21871], [4.340775, 4.060725, 3.816874], [-0.28001, 0.0, 6.026688], [3.08051, 2.8005, 6.026688], [0.0, 0.0, 0.0], [2.8005, 2.8005, 0.0], [0.0, 0.0, 4.017792], [2.8005, 2.8005, 4.017792], [2.8005, 0.0, 2.008896], [0.0, 2.8005, 2.008896], [2.8005, 0.0, 6.026688], [0.0, 2.8005, 6.026688]]}, "structure_after_relaxing_A": {"symbols": ["O", "O", "O", "O", "O", "O", "O", "O", "O", "O", "O", "O", "Nb", "Nb", "Nb", "Nb", "K", "K", "K", "K"], "cell": [[5.601, 0.0, 0.0], [0.0, 5.601, 0.0], [0.0, 0.0, 8.019698]], "positions": [[1.399585, 1.400906, 8.018855], [4.200085, 1.399594, 0.000842], [1.400915, 4.201406, 8.018855], [4.201415, 4.200094, 0.000842], [0.000996, 0.000121, 2.004924], [2.799504, 2.800621, 2.004924], [1.399585, 1.400906, 4.010691], [4.200085, 1.399594, 4.009006], [1.400915, 4.201406, 4.010691], [4.201415, 4.200094, 4.009006], [5.600004, -0.000121, 6.014773], [2.801496, 2.800379, 6.014773], [0.0, 0.0, 0.0], [2.8005, 2.8005, 0.0], [0.0, 0.0, 4.009849], [2.8005, 2.8005, 4.009849], [2.80046, -1.7e-05, 2.004924], [4e-05, 2.800483, 2.004924], [2.80054, 1.7e-05, 6.014773], [-4e-05, 2.800517, 6.014773]]}}], "superlattice": {"thicknesses_A": {"CaSn₀.₂₅Ti₀.₇₅O₃": 20.8, "KNbO₃": 26.1}, "atoms_held": [1, 3, 6, 8, 11, 14, 17, 20, 23, 26, 29, 31, 34, 36, 39, 42, 45, 48, 51, 53, 56, 59, 63, 66, 70, 73, 76, 79, 82, 85, 89, 92, 95, 98, 102, 105, 108, 111, 115, 118], "structure_before_relaxing_A": {"symbols": ["O", "O", "O", "O", "O", "O", "O", "O", "O", "O", "O", "O", "O", "O", "O", "O", "O", "O", "O", "O", "O", "O", "O", "O", "O", "O", "O", "O", "O", "O", "O", "O", "O", "Sn", "Sn", "Sn", "Ti", "Ti", "Ti", "Ti", "Ti", "Ti", "Ti", "Ti", "Ca", "Ca", "Ca", "Ca", "Ca", "Ca", "Ca", "Ca", "Ca", "Ca", "Ca", "O", "O", "O", "O", "O", "O", "O", "O", "O", "O", "O", "O", "O", "O", "O", "O", "O", "O", "O", "O", "O", "O", "O", "O", "O", "O", "O", "O", "O", "O", "O", "O", "O", "O", "O", "O", "O", "O", "O", "Nb", "Nb", "Nb", "Nb", "Nb", "Nb", "Nb", "Nb", "Nb", "Nb", "Nb", "Nb", "Nb", "K", "K", "K", "K", "K", "K", "K", "K", "K", "K", "K", "K", "K"], "cell": [[5.601, 0.0, 0.0], [0.0, 5.601, 0.0], [0.000512, 0.05794, 46.90381]], "positions": [[1.200324, 1.726122, 46.551153], [1.199998, 1.689251, 7.225449], [1.200184, 1.71032, 14.803555], [3.924965, 1.217025, 7.924126], [3.925151, 1.238094, 15.502232], [1.676733, 4.462983, 46.55779], [1.676407, 4.426112, 7.232086], [1.676593, 4.447181, 14.810192], [4.401373, 3.953886, 7.930763], [4.401559, 3.974955, 15.508869], [0.502403, 0.1514, 1.947734], [0.502589, 0.172469, 9.52584], [0.502775, 0.193538, 17.103946], [2.343791, 2.924426, 1.905585], [2.343977, 2.945495, 9.483691], [2.344163, 2.966564, 17.061797], [1.2238, 1.590835, 4.11796], [1.223986, 1.611904, 11.696066], [1.224172, 1.632973, 19.274172], [4.027061, 1.232776, 3.474947], [4.027247, 1.253845, 11.053053], [4.027433, 1.274914, 18.631159], [1.574125, 4.389293, 4.103158], [1.574311, 4.410362, 11.681264], [1.574497, 4.431431, 19.25937], [4.377386, 4.031234, 3.460146], [4.377572, 4.052303, 11.038252], [4.377758, 4.073372, 18.616358], [5.098783, 5.470669, 5.630371], [5.098969, 5.491738, 13.208477], [3.257395, 2.697642, 5.672521], [3.257581, 2.718711, 13.250627], [3.257767, 2.73978, 20.828733], [0.0, 0.0, 0.0], [0.000186, 0.021069, 7.578106], [0.000372, 0.042138, 15.156212], [2.800686, 2.821569, 7.578106], [2.800872, 2.842638, 15.156212], [9.3e-05, 0.010534, 3.789053], [0.000279, 0.031603, 11.367159], [0.000465, 0.052672, 18.945265], [2.800593, 2.811034, 3.789053], [2.800779, 2.832103, 11.367159], [2.800965, 2.853172, 18.945265], [2.850073, 5.362523, 1.935334], [2.850259, 5.383592, 9.51344], [2.850445, 5.404661, 17.091546], [5.556856, 2.586043, 1.940614], [5.557042, 2.607112, 9.51872], [5.557228, 2.628181, 17.096826], [2.751113, 0.259545, 5.642772], [2.751299, 0.280614, 13.220878], [0.04433, 3.036026, 5.637492], [0.044516, 3.057095, 13.215598], [0.044702, 3.078164, 20.793704], [1.400096, 1.458846, 22.843873], [1.400096, 1.458846, 30.863571], [1.400096, 1.458846, 38.883269], [4.200596, 1.457534, 22.845558], [4.200596, 1.457534, 30.865256], [4.200596, 1.457534, 38.884954], [4.200085, 1.399594, 0.000842], [1.401426, 4.259346, 22.843873], [1.401426, 4.259346, 30.863571], [1.401426, 4.259346, 38.883269], [4.201926, 4.258034, 22.845558], [4.201926, 4.258034, 30.865256], [4.201926, 4.258034, 38.884954], [4.201415, 4.200094, 0.000842], [0.001507, 0.058061, 24.84964], [0.001507, 0.058061, 32.869338], [0.001507, 0.058061, 40.889036], [2.800016, 2.858561, 24.84964], [2.800016, 2.858561, 32.869338], [2.800016, 2.858561, 40.889036], [1.400096, 1.458846, 26.855407], [1.400096, 1.458846, 34.875105], [1.400096, 1.458846, 42.894803], [4.200596, 1.457534, 26.853722], [4.200596, 1.457534, 34.87342], [4.200596, 1.457534, 42.893118], [1.401426, 4.259346, 26.855407], [1.401426, 4.259346, 34.875105], [1.401426, 4.259346, 42.894803], [4.201926, 4.258034, 26.853722], [4.201926, 4.258034, 34.87342], [4.201926, 4.258034, 42.893118], [5.600516, 0.057819, 20.839791], [5.600516, 0.057819, 28.859489], [5.600516, 0.057819, 36.879187], [5.600516, 0.057819, 44.898885], [2.802008, 2.858319, 28.859489], [2.802008, 2.858319, 36.879187], [2.802008, 2.858319, 44.898885], [0.000511, 0.05794, 22.844716], [0.000511, 0.05794, 30.864414], [0.000511, 0.05794, 38.884112], [2.801012, 2.85844, 22.844716], [2.801012, 2.85844, 30.864414], [2.801012, 2.85844, 38.884112], [2.8005, 2.8005, 0.0], [0.000511, 0.05794, 26.854565], [0.000511, 0.05794, 34.874263], [0.000511, 0.05794, 42.893961], [2.801012, 2.85844, 26.854565], [2.801012, 2.85844, 34.874263], [2.801012, 2.85844, 42.893961], [2.800972, 0.057923, 24.84964], [2.800972, 0.057923, 32.869338], [2.800972, 0.057923, 40.889036], [0.000551, 2.858423, 24.84964], [0.000551, 2.858423, 32.869338], [0.000551, 2.858423, 40.889036], [2.801052, 0.057957, 20.839791], [2.801052, 0.057957, 28.859489], [2.801052, 0.057957, 36.879187], [2.801052, 0.057957, 44.898885], [0.000471, 2.858457, 28.859489], [0.000471, 2.858457, 36.879187], [5.601472, 2.858457, 44.898885]]}, "structure_after_relaxing_A": {"symbols": ["O", "O", "O", "O", "O", "O", "O", "O", "O", "O", "O", "O", "O", "O", "O", "O", "O", "O", "O", "O", "O", "O", "O", "O", "O", "O", "O", "O", "O", "O", "O", "O", "O", "Sn", "Sn", "Sn", "Ti", "Ti", "Ti", "Ti", "Ti", "Ti", "Ti", "Ti", "Ca", "Ca", "Ca", "Ca", "Ca", "Ca", "Ca", "Ca", "Ca", "Ca", "Ca", "O", "O", "O", "O", "O", "O", "O", "O", "O", "O", "O", "O", "O", "O", "O", "O", "O", "O", "O", "O", "O", "O", "O", "O", "O", "O", "O", "O", "O", "O", "O", "O", "O", "O", "O", "O", "O", "O", "O", "Nb", "Nb", "Nb", "Nb", "Nb", "Nb", "Nb", "Nb", "Nb", "Nb", "Nb", "Nb", "Nb", "K", "K", "K", "K", "K", "K", "K", "K", "K", "K", "K", "K", "K"], "cell": [[5.601, 0.0, 0.0], [0.0, 5.601, 0.0], [0.000512, 0.05794, 46.90381]], "positions": [[1.225213, 1.685933, 46.78399], [1.199998, 1.689251, 7.225449], [1.199546, 1.709826, 14.786521], [3.924965, 1.217025, 7.924126], [3.908054, 1.232637, 15.49874], [1.657876, 4.450498, 46.802179], [1.676407, 4.426112, 7.232086], [1.673323, 4.451048, 14.817201], [4.401373, 3.953886, 7.930763], [4.398875, 3.977853, 15.528466], [0.458555, 0.14413, 1.967484], [0.502589, 0.172469, 9.52584], [0.479745, 0.252527, 17.103209], [2.418188, 2.895644, 1.954307], [2.343977, 2.945495, 9.483691], [2.345587, 2.959685, 17.049937], [1.222983, 1.664916, 4.133467], [1.223986, 1.611904, 11.696066], [1.137882, 1.713072, 19.222753], [4.013917, 1.151432, 3.486193], [4.027247, 1.253845, 11.053053], [3.961016, 1.355342, 18.651696], [1.663036, 4.40833, 4.116513], [1.574311, 4.410362, 11.681264], [1.44821, 4.37791, 19.115793], [4.458706, 3.99827, 3.472069], [4.377572, 4.052303, 11.038252], [4.35904, 4.148639, 18.705658], [5.107675, 5.460417, 5.641334], [5.098969, 5.491738, 13.208477], [3.279625, 2.677208, 5.689528], [3.257581, 2.718711, 13.250627], [3.088101, 2.858675, 20.890173], [-0.003744, -0.028513, -0.026048], [0.000186, 0.021069, 7.578106], [-0.006564, 0.042772, 15.160046], [2.800686, 2.821569, 7.578106], [2.790974, 2.828937, 15.144267], [-0.179306, -0.03364, 3.753506], [0.000279, 0.031603, 11.367159], [0.042739, -0.08387, 18.937132], [2.644888, 2.844694, 3.860657], [2.800779, 2.832103, 11.367159], [2.693333, 2.683879, 18.907862], [2.767891, 5.382329, 1.946418], [2.850259, 5.383592, 9.51344], [2.843085, 5.359748, 17.101277], [5.532109, 2.552163, 1.941692], [5.557042, 2.607112, 9.51872], [5.51982, 2.618012, 17.142907], [2.727017, 0.285085, 5.668611], [2.751299, 0.280614, 13.220878], [-0.003359, 3.039718, 5.667792], [0.044516, 3.057095, 13.215598], [-0.084521, 3.017049, 20.766215], [1.434406, 1.396262, 22.740807], [1.400096, 1.458846, 30.863571], [1.392868, 1.498372, 38.869994], [4.249546, 1.478659, 22.900493], [4.200596, 1.457534, 30.865256], [4.20824, 1.498773, 38.884445], [4.000583, 1.244548, 0.306669], [1.298791, 4.117754, 22.685261], [1.401426, 4.259346, 30.863571], [1.412817, 4.295765, 38.86959], [4.167816, 4.261316, 22.937634], [4.201926, 4.258034, 30.865256], [4.191034, 4.294957, 38.884693], [4.36977, 3.979819, 0.308587], [0.073923, 0.043461, 24.848735], [0.001507, 0.058061, 32.869338], [0.022828, 0.063094, 40.870318], [2.751288, 2.855505, 24.849187], [2.800016, 2.858561, 32.869338], [2.777213, 2.865112, 40.878256], [1.409509, 1.480217, 26.875581], [1.400096, 1.458846, 34.875105], [1.408995, 1.439223, 42.905773], [4.22481, 1.483729, 26.830449], [4.200596, 1.457534, 34.87342], [4.191149, 1.440159, 42.826598], [1.430082, 4.290344, 26.875276], [1.401426, 4.259346, 34.875105], [1.400475, 4.233008, 42.907477], [4.21644, 4.278818, 26.836093], [4.201926, 4.258034, 34.87342], [4.207319, 4.234212, 42.827136], [5.428388, -0.027778, 20.908282], [5.598316, 0.061703, 28.859212], [5.600516, 0.057819, 36.879187], [5.492342, 0.04467, 44.837326], [2.816937, 2.861559, 28.861687], [2.802008, 2.858319, 36.879187], [2.921085, 2.847213, 44.895509], [-0.009582, 0.143711, 22.842602], [0.000511, 0.05794, 30.864414], [0.002, -0.025018, 38.891026], [2.804946, 2.938875, 22.818242], [2.801012, 2.85844, 30.864414], [2.79939, 2.777351, 38.861249], [2.745781, 2.78419, -0.049127], [-0.028036, -0.004861, 26.858122], [0.000511, 0.05794, 34.874263], [-0.006677, 0.156676, 42.898123], [2.763373, 2.796728, 26.846663], [2.801012, 2.85844, 34.874263], [2.808675, 2.954415, 42.843323], [2.799849, 0.066547, 24.861906], [2.800972, 0.057923, 32.869338], [2.798565, 0.067319, 40.87027], [-0.008612, 2.864186, 24.864271], [0.000551, 2.858423, 32.869338], [0.002285, 2.86346, 40.870439], [2.804919, 0.079515, 20.845068], [2.796037, 0.046137, 28.865791], [2.801052, 0.057957, 36.879187], [2.793354, 0.106758, 44.838844], [-0.007509, 2.845686, 28.864836], [0.000471, 2.858457, 36.879187], [5.597478, 2.910859, 44.84183]]}}, "run_times": ["r²SCAN relaxation of a strained layer in the DFT code, 4 runs (20 atoms): 15 to 67 s each on 16 vCPUs (AMD EPYC, Intel Xeon).", "r²SCAN bands and permittivity of a strained layer in the DFT code, 2 runs (20 atoms): 80 to 125 s each on 16 vCPUs (AMD EPYC, Intel Xeon).", "r²SCAN, HSE06, dielectric-dependent hybrid and spin–orbit levels of a strained layer in the DFT code, 2 runs (20 atoms): 156 to 248 s each on 16 vCPUs (Intel Xeon).", "r²SCAN relaxation of the superlattice (120 atoms): 362 s on 16 vCPUs (AMD EPYC)."]}